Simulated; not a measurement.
{"formula": "Bi5Ga3Cl12", "space_group": "R-3c", "property": "surface energy and band edges", "of": {"face": "(1 0 -1 4)", "termination": "Cl, with Ga at 2.09 Å, Cl at 2.41 Å, Cl at 2.91 Å, BiCl at 3.08 Å, Cl at 3.54 Å, Cl at 3.74 Å and Bi at 3.98 Å beneath it as cut"}, "method": {"name": "r²SCAN+rVV10 on a slab, with HSE06 for the band edges that are marked so", "program": "dft", "known_error": "In our tests on ten faces, ionisation energies were on average 0.4 eV off in HSE06 and 0.8 in r²SCAN, and up to 1.1 and 1.7 too low (MgO), and seven faces' affinities 0.3 and 0.4 eV off on average, and up to 0.9 and 1.2; the surface energy is untested."}, "notes": ["The band edges are the crystal's own, and leave out the face's states in the gap.", "The cut isn't flat, but goes round some atoms.", "The cut breaks 4.0 Bi–Cl (3.34 Å) bonds per nm², for the two new faces together.", "The slab is bare and stoichiometric. A learned potential (PET-OMat) chose its cut and starting positions, from which r²SCAN+rVV10 relaxed it, with its middle held. A reconstruction may have been missed.", "The remaining notes are on the crystal's structure and ground state.", "A measured crystal that otherwise matches it is reported with a distortion to a lower symmetry, which the calculated one lacks.", "Without spin–orbit coupling, the gap in r²SCAN+rVV10 of a compound of Pb, Bi or Po can be far wider than the real one, as it is in PbTe and Bi₂Te₃.", "With spin–orbit coupling a gap in r²SCAN+rVV10 is usually too narrow, so it needn't be nearer the real one than the gap without."], "caution": "Some of these results are doubtful; see the notes after them.", "structure": {"cell": {"a": 11.753, "c": 29.937}, "sites": [["Bi", "12c", 0, 0, 0.1714], ["Bi", "18e", 0.1606, 0, 0.25], ["Ga", "18e", 0.5256, 0, 0.25], ["Cl", "36f", 0.0046, 0.4226, 0.1902], ["Cl", "36f", 0.0559, 0.2169, 0.4095]], "relaxed_in": "r²SCAN+rVV10", "starting_structure": "a measured one from the Crystallography Open Database", "slab": {"atoms": 120, "thickness_A": 18.1, "surface_cell": {"a": 11.75, "b": 16.84, "gamma": 90.0}}}, "values": {"surface_energy_J_per_m2": 0.21, "ionisation_energy_eV": 7.19, "electron_affinity_eV": 5.17, "ionisation_energy_hse06_eV": 7.44, "electron_affinity_hse06_eV": 5.04, "gap_at_face_eV": 1.91, "filled_surface_states_above_valence_top_eV": 0.11, "tensile_surface_stress_averaged_over_directions_N_per_m": 0.1, "outer_atoms_move_out_from_slab_middle_A": {"Cl": -0.06}}, "ground_state": {"method": "r²SCAN+rVV10", "program": "dft", "energy_above_hull_meV_per_atom": 0, "magnetic_order": "none"}, "notes_on_the_results": {"notes": ["Relaxing moves Cl atoms by up to 1.7 Å, so the values are of a face that has rearranged, and may no longer end as it was cut.", "The values leave out spin–orbit coupling, which takes the crystal's gap from 2.02 to 1.65 eV, and can move both band edges.", "The remaining notes are on the crystal's structure and ground state.", "The crystal's relaxation began in space group R3c with 40 atoms in the primitive cell, and ended within 0.03 Å of the higher symmetry of space group R-3c.", "The ground state's band edges weren't searched for again with spin–orbit coupling, so its gap with that may be too wide."]}, "run_times": {"this_property": ["The learned potential PET-OMat, first guess at the structure, which DFT may not use (40 atoms): 14 s on 4 vCPUs (AMD EPYC).", "The learned potential PET-OMat, screening and relaxations of candidate slabs, 4 runs: from 1.8 min (at most 128 atoms, 1 face) to 12 min (at most 128 atoms, 12 faces) on 16 vCPUs, summing to 23 min.", "r²SCAN+rVV10 relaxation in a fixed cell, 6 runs (cell with vacuum): from 48 s (80 atoms, 4 k-points, 9 steps) to 5.6 min (120 atoms, 4 k-points, 8 steps) on 16 vCPUs, summing to 15 min.", "r²SCAN+rVV10 single point, 11 runs: from 15 s (40 atoms, 12 k-points) to 2.6 min (120 atoms, 4 k-points, cell with vacuum) on 16 vCPUs, summing to 10 min.", "r²SCAN+rVV10 single point with band energies, 5 runs: from 14 s (40 atoms, 9 k-points, bands at 1 k-point) to 6.7 min (120 atoms, 4 k-points, bands at 12 k-points, cell with vacuum) on 16 vCPUs, summing to 14 min.", "HSE06 single point with band energies (40 atoms, 9 k-points, bands at 2 k-points): 2.5 min on 32 vCPUs (Intel Xeon).", "HSE06 single point, 2 runs (80 atoms, cell with vacuum): 2.5 min (2 k-points) and 5.5 min (4 k-points) on 16 vCPUs.", "Together these used 20 vCPU-hours.", "These runs were for 3 cuts of its faces together."]}}